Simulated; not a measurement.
{"formula": "K3ScSb2Se6", "space_group": "C2/m", "property": "effective masses", "method": {"name": "r²SCAN+rVV10 without spin–orbit coupling or phonons, as the bare bands' conductivity masses, averaged over each edge's carriers at 300 K", "program": "The DFT code and BoltzTraP2 26.3.1", "known_error": "In our tests against HSE06 with spin–orbit coupling, r²SCAN's mean masses were 8% off for the electrons of 12 semiconductors and 13% off for the holes of nine, which were mostly too light."}, "notes": ["A carrier's mass is the harmonic mean over directions.", "The distance to the next band is the least at one k-point, among the states within 0.1 eV of the edge.", "Spin–orbit coupling on its heavy atoms can change the masses markedly.", "Values are capped at 50 mₑ. A heavier mass is only rough, and the interpolation's noise can make it far too light.", "Coordinates of k are in the reciprocal axes of the conventional cell.", "The remaining notes are on the crystal's structure and ground state.", "The gap in r²SCAN+rVV10 is typically 20 to 30% too narrow, by our tests."], "structure": {"cell": {"a": 7.153, "b": 12.386, "c": 7.893, "beta": 107.6}, "sites": [["K", "2a", 0, 0, 0], ["K", "4g", 0, 0.3283, 0], ["Sc", "2d", 0, 0.5, 0.5], ["Sb", "4h", 0, 0.1661, 0.5], ["Se", "4i", 0.2493, 0, 0.7053], ["Se", "8j", 0.2275, 0.3403, 0.7034]], "relaxed_in": "r²SCAN+rVV10", "starting_structure": "a calculated one from the Alexandria database"}, "values": {"electron_mass_mₑ": 0.51, "electron_masses_by_direction_mₑ": {"along a": 0.34, "along b": 0.35, "normal to the ab plane": 13}, "electron_density_of_states_mass_mₑ": 0.99, "effective_density_of_conduction_states_at_300_K_per_cm3": 2.5e+19, "conduction_bottom_at": "zone-boundary point k = (0, 0, 0.5)", "distance_to_the_next_conduction_band_eV": 0.67, "hole_mass_mₑ": 0.58, "hole_masses_by_direction_mₑ": {"along b": 0.36, "along a": 0.43, "normal to the ab plane": "over 50"}, "hole_density_of_states_mass_mₑ": 4.3, "effective_density_of_valence_states_at_300_K_per_cm3": 2.3e+20, "valence_top_at": "zone-boundary point k = (0.5, 0.5, 0)", "distance_to_the_next_valence_band_eV": 0.48}, "ground_state": {"method": "r²SCAN+rVV10", "program": "dft", "energy_above_hull_meV_per_atom": 13, "magnetic_order": "none"}, "notes_on_the_results": {"notes": ["Holes, whose edge lies at the zone-boundary point k = (0.5, 0.5, 0): 0.36 mₑ along b, 0.43 along a and 180 normal to the ab plane, with a harmonic mean of 0.58. Their density-of-states mass, with all bands and valleys, is 4.33 mₑ. At the edge's own wavevector, the next band lies 0.94 eV lower. Among the states within 0.1 eV of the edge, that vertical distance falls to about 0.48 eV."]}, "run_times": {"this_property": ["r²SCAN+rVV10 single point with band energies, 6 runs (12 atoms, 30 k-points): from 13 s (bands at 55 k-points) to 36 s (bands at 320 k-points) on 16 vCPUs (Intel Xeon), summing to 2.3 min.", "BoltzTraP2, band interpolation and Boltzmann transport (12 atoms, 3 bands, 719 irreducible k-points): 23 s on 4 vCPUs (Intel Xeon).", "Together these used 38 vCPU-minutes."]}}